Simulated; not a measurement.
{"formula": "PuAu2Zn3", "space_group": "P6/mmm", "property": "plasma frequency and Fermi velocity", "method": {"name": "r²SCAN", "program": "The DFT code and BoltzTraP2 26.3.1", "known_error": "In our tests on 28 metals, its plasma frequencies missed the measured ones by 13% in the median and were mostly too high, most of all in the magnets Fe and FeSn, at 1.7 and 2.6 times the measured."}, "notes": ["BoltzTraP2 interpolated the bands from 2508 irreducible k-points. The sums over the Fermi surface are at 300 K, without spin–orbit coupling. The plasma frequency is Drude's, unscreened. All electrons are taken to have one mean free path λ, which isn't calculated. Correlations that make electrons heavier are left out.", "In reality an actinide's 5f bands are much changed by spin–orbit coupling and by correlation, which are left out, so these figures are only a rough guide wherever those bands reach the Fermi level.", "These are the figures of the magnetic order that is given, and can change much with that order.", "The remaining notes are on the crystal's structure and ground state.", "A partly filled 5f shell has several states in r²SCAN, and a calculation can end in one that is up to 0.1 eV per atom above the lowest, with another gap and another ranking of the magnetic orders. In our tests, r²SCAN's volumes for metals with moments on plutonium ran from 6% too small to 10% too large.", "The ground state's moments on plutonium are the spins alone, without the orbital moments that spin–orbit coupling brings. The real moments on plutonium, and their order, may be quite different, and in many such metals they vanish.", "DFT can miss strong correlation in the 5f bands of plutonium, so the real states at the Fermi level may be quite different.", "r²SCAN can give a metal moments that are too large, or that the real one lacks, and can choose the wrong order."], "caution": "The crystal's structure or ground state is in some doubt; see the notes after the results.", "values": {"plasma_frequency_eV": 4.84, "rms_fermi_velocity_1e5_m_per_s": 3.69, "resistivity_times_mean_free_path_1e-16_ohm_m2": 12.8, "lowest_plasma_frequency_eV": 4.26, "highest_plasma_frequency_eV": 5.83, "resistivity_times_mean_free_path_along_best_axis_1e-16_ohm_m2": 9.6, "resistivity_times_mean_free_path_along_worst_axis_1e-16_ohm_m2": 15.4, "spin_polarisation_of_current_percent": -61}, "structure": {"cell": {"a": 5.413, "c": 4.385}, "sites": [["Pu", "1a", 0, 0, 0], ["Au", "2c", "1/3", "2/3", 0], ["Zn", "3g", 0.5, 0, 0.5]], "relaxed_in": "r²SCAN", "starting_structure": "a calculated one from the Alexandria database"}, "ground_state": {"method": "r²SCAN", "program": "dft", "energy_above_hull_meV_per_atom": 0, "magnetic_order": "ferromagnetic", "kind_of_order_is_decided_in_this_method": false}, "notes_on_the_results": {"notes": ["The plasma frequency is 4.26 eV in the ab plane and 5.83 along c, with a root mean square of 4.84.", "The resistivity times λ is 15.4 × 10⁻¹⁶ Ω m² in the ab plane and 9.60 along c, with a harmonic mean of 12.8.", "The mean plasma frequency is 2.15 eV for the majority spin and 4.34 eV for the minority spin, which add in squares. In these sums the two spins have 1.05 and 0.17 states per eV and atom, with root-mean-square velocities of 1.77 and 8.79 × 10⁵ m/s. With one relaxation time, the current's spin polarisation is 61%, in favour of the minority spin.", "The remaining notes are on the crystal's structure and ground state.", "The magnetic order is undecided, since the lowest states are too close to rank with confidence.", "Spin–orbit coupling takes the ground state's density of states at the Fermi level from 1.04 to 0.77 per eV per atom. So large a change may come from a sharp peak, and is then unreliable."]}, "run_times": {"this_property": ["r²SCAN single point with band energies, 14 runs (6 atoms, 1,200 k-points, spin-polarised): from 20 s (bands at 363 k-points) to 62 s (bands at 502 k-points) on 16 vCPUs, summing to 8.4 min.", "BoltzTraP2, band interpolation and Boltzmann transport, 5 runs (6 atoms): from 27 s (12 bands, 152 irreducible k-points) to 80 s (12 bands, 2,508 irreducible k-points) on 4 vCPUs (Intel Xeon), summing to 3.4 min.", "Together these used 2.5 vCPU-hours."]}}